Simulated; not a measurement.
{"formula": "Au3ScO6", "space_group": "P-1", "property": "point defect", "of": {"defect": "interstitial O"}, "method": {"name": "HSE06 supercell at one k-point, with the atoms held where r²SCAN left them after a search in PBEsol, and corrected for its size", "program": "VASP 6.6.1, with our DFT code for the band gap and the permittivities, and pydefect 0.10.1 for the correction"}, "notes": ["Charges from 0 to −2 were calculated, in a supercell of 60 atoms whose images lie 9.6 Å apart. There, at one mean-value k-point, away from Γ, VASP relaxed eleven defect structures with PBEsol, and then, with r²SCAN, the best at each charge that the defect held. A relaxation stops, often at its first step in the second functional, once it is predicted to gain under 4 meV more in the first or 8 meV in the second, and that gain is counted. One that runs out of steps may have up to 50 meV left. The size correction (after Kumagai and Oba) uses a static permittivity of 9.4 to 12.9 by axis.", "Only its likeliest places were calculated, so a lower one may have been missed. Only the nearest neighbours are listed, so longer bonds may be left out.", "The remaining notes are on the crystal's structure and ground state.", "In our tests on compounds of Rh, Ir, Pd, Pt or Au with oxygen or a halogen, the gap in r²SCAN was typically 30 to 50% narrower than HSE06's, which may itself be too wide."], "caution": "Some of these results are doubtful; see the notes after them.", "structure": {"cell": {"a": 4.367, "b": 5.727, "c": 5.832, "alpha": 67.9, "beta": 87.1, "gamma": 90.82}, "sites": [["Au", "1a", 0, 0, 0], ["Au", "1e", 0.5, 0.5, 0], ["Au", "1f", 0.5, 0, 0.5], ["Sc", "1g", 0, 0.5, 0.5], ["O", "2i", 0.1793, 0.1435, 0.6517], ["O", "2i", 0.2393, 0.6884, 0.154], ["O", "2i", 0.3172, 0.6549, 0.6745]], "relaxed_in": "r²SCAN", "starting_structure": "a guess, made by putting other elements into another crystal's structure, and relaxing or resizing it with learned potentials"}, "values": {"host_band_gap_eV": 2.54, "stable_charges": [0], "further_charges_may_be_stable": true, "transition_levels": []}, "ground_state": {"method": "r²SCAN", "program": "our DFT code", "energy_above_hull_meV_per_atom": 0, "magnetic_order": "none"}, "notes_on_the_results": {"notes": ["VASP then ran HSE06 on three of the defect's structures and on the perfect cell, with the atoms held. Those are the states that were stable in r²SCAN or might become so, and the hybrid hasn't tested any other charge. The valence-band top is the perfect cell's highest level, moved by r²SCAN's step from its k-point to the true top, and the gap of 2.5 eV is HSE06's by our DFT code. These values leave out spin–orbit coupling, which narrows the ground state's gap by 0.02 eV.", "The defect is neutral at every Fermi level, with no level found in the gap. No positive state was found to be stable in the gap. No negative state was found to be stable in the gap (though the crossing (0/−1) lies only 0.05 eV inside the conduction band).", "Counting from the valence-band top, the study from r²SCAN's energies, in the same gap, has (0/−1) at 2.08 eV.", "At a charge of 0, it has 1 O at 1.48 Å, and one O atom has moved 0.8 Å away from it.", "At a charge of 0, HSE06 leaves a force of 1.3 eV/Å, net of any in the perfect cell, on an atom, so that state might gain up to some tenths of an eV by relaxing.", "No run was made at a positive charge, since the search stops where PBEsol shows no level of the defect's own for more holes, so such a state isn't ruled out. Not every starting structure settled in the search for a distortion that traps a hole at a charge of −2, so a lower state at a charge of −1 may have been missed.", "HSE06 often makes so wide a gap too narrow, by a few tenths of an eV or, in the widest, by over 2 eV, so levels may lie further from one edge or both than is given, and one just inside the true gap may be missed."], "on_the_method": {"known_error": "This sort of defect wasn't checked systematically, but donors' levels deeper than 0.1 eV were 0.3 eV from measured ones on average, and anion vacancies' 0.5 eV."}}, "run_times": {"this_property": ["Our DFT code, r²SCAN single point (10 atoms, 72 k-points): 9 s on 4 vCPUs (AMD EPYC).", "Our DFT code, HSE06 single point with band energies (10 atoms, 120 k-points, bands at 4 k-points): 76 s on 16 vCPUs (AMD EPYC).", "Our DFT code, r²SCAN single point with band energies (10 atoms, 140 k-points, bands at 4 k-points): 14 s on 4 vCPUs (AMD EPYC).", "Our DFT code, r²SCAN DFPT Γ-point phonons, permittivity and Born charges with their ground state (10 atoms, 180 k-points, further k-points of its own for the field's response): 63 s on 16 vCPUs (AMD EPYC).", "pydefect, finite-size charge corrections, 19 runs: 2 to 3 s each on 4 vCPUs (AMD EPYC), summing to 44 s.", "Its runs, timed or not, include those on the perfect crystal, and the semilocal search for the defect's structures."]}}